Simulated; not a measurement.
{"formula": "Nb3Fe5B2", "space_group": "P4/mbm", "property": "orbital make-up of the electronic states", "method": {"name": "r²SCAN, with Löwdin's projections of the states", "program": "our DFT code", "known_error": "In our tests on 61 crystals, our DFT code and VASP agreed within 0.05 eV on a centre and 1 point on a share nine times in ten, but another choice of orbitals often changes a share by 10 to 60% of itself, and typically moves a centre by 0.1 eV, or by 0.3 for an early metal's d and 0.7 for a metal's p."}, "notes": ["Our DFT code projects the states on free atoms' orbitals, made orthogonal by Löwdin's method, and our own script averages over energy, so counts and shares are approximate.", "A shell's centre is the mean energy of the middle 80% of its filled states, over all its element's atoms, and its marks are the means around their 10% and 90% points. Its count includes its share of the bonds, so a formally empty shell has one too.", "Energies are from the Fermi level, and states are counted down to −12 eV, or −17 for Nb 4d and B 2p. A shell may have gaps between its marks, so its centre is a mean and needn't be a level. Weight in a distant band can pull a mark far out, and the centre too.", "Densities of states are of both spins, and are converged to about 5%, except beside narrow peaks and in dips. Those at the Fermi level are averaged over about 0.1 eV, so beside a steep edge they take in its tail.", "The rest of the states lies in shells that aren't named, such as most elements' outer s, or in no orbital, as between the atoms. Most metals' empty p shells aren't projected on, so their neighbours' counts and shares take in part of that weight.", "The remaining notes are on the crystal's structure and ground state.", "r²SCAN puts the magnetic metals Cr, Fe and Co too low in energy beside many of their compounds, so one that has been made can seem unstable, most of all where that element is among its competing phases.", "r²SCAN can give a metal moments that are too large, or that the real one lacks, and can choose the wrong order."], "caution": "The crystal's structure or ground state is in some doubt; see the notes after the results.", "values": {"filled_shells": {"Nb 4d": {"electrons_per_atom": 4.2, "centre_eV": -2.88, "lower_mark_eV": -5.3, "upper_mark_eV": -1.0}, "Fe 3d": {"electrons_per_atom": 6.8, "centre_eV": -2.24, "lower_mark_eV": -4.4, "upper_mark_eV": -0.7}, "B 2p": {"electrons_per_atom": 2.7, "centre_eV": -4.21, "lower_mark_eV": -6.2, "upper_mark_eV": -1.6}}, "states_at_the_fermi_level_per_eV_per_atom": 0.33, "mean_states_per_eV_per_atom_in_ranges_from_the_fermi_level": {"−1.5 to 0 eV": 1.02, "−0.3 to 0 eV": 0.43, "0 to 0.3 eV": 0.41, "0 to 1.5 eV": 0.7}, "shares_at_the_fermi_level_percent": {"Fe 3d": 61, "Nb 4d": 22, "B 2p": 6, "the rest": 11}, "states_at_the_fermi_level_per_eV_per_atom_of_its_element": {"Nb 4d": 0.24, "Fe 3d": 0.4, "B 2p": 0.097}}, "structure": {"cell": {"a": 8.717, "c": 3.025}, "sites": [["Nb", "2a", 0, 0, 0], ["Nb", "4g", 0.1749, 0.6749, 0], ["Fe", "2c", 0, 0.5, 0.5], ["Fe", "8j", 0.0696, 0.2222, 0.5], ["B", "4g", 0.3813, 0.8813, 0]], "relaxed_in": "r²SCAN", "starting_structure": "a calculated one from the Alexandria database"}, "ground_state": {"method": "r²SCAN", "program": "our DFT code", "energy_above_hull_meV_per_atom": 172, "magnetic_order": "ferrimagnetic", "kind_of_order_is_decided_in_this_method": false}, "notes_on_the_results": {"notes": ["Within 1.5 eV of the Fermi level the density of states, per eV and atom and averaged over about 0.1 eV, is highest (1.58) at −1.45 eV. Within 1.5 eV of the Fermi level it is lowest (0.33) at the Fermi level.", "The remaining notes are on the crystal's structure and ground state.", "The magnetic order is undecided, since the lowest states are too close to rank with confidence."]}, "run_times": {"this_property": ["Our DFT code, r²SCAN single point with density of states (20 atoms, 192 k-points, 1,408-point k-mesh for the density of states, spin-polarised): 2.8 min on 16 vCPUs (Intel Xeon)."]}}